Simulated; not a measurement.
{"title": "Infrared bands of the groups that end fluorinated monoclinic ZrO₂(001), with 7.5 bridging F per nm²", "sort": "a face's ending", "surface": "fluorinated monoclinic ZrO₂(001), with 7.5 bridging F per nm²", "series": [{"series": "faces that are ended with F", "what_changes": "the surface", "here": "fluorinated monoclinic ZrO₂(001), with 7.5 bridging F per nm²"}], "method": {"structures": "The slab was cut from the bulk crystal, with 4 trilayers, of which the lowest is held. Water was split on it, at places that were sought with the learned potential PET-MAD and ranked in r²SCAN+rVV10, and each OH was then replaced by F. Its back has the same ending, which is held too. r²SCAN+rVV10 in our DFT code relaxed the slab. The periodic cell is 10.26 by 10.46 Å at 90°, with about 10 Å of vacuum along z. For this record each method relaxed all but the 28 held atoms again, in that same cell, by our quasi-Newton optimiser on VASP's forces, to 0.015 eV/Å unless a doubt says otherwise.", "dft": "Plane-wave PAW DFT in VASP 6.6.1, with a cutoff of 520 eV, the Γ point alone, Gaussian smearing of 0.01 eV, a dipole correction, and no spin unless a note says so. A value is r²SCAN+rVV10's unless it names another method.", "vibrations": "Each method's force constants are from central differences of its forces, at ±0.03 Å, or ±0.015 Å for an H on C, N, O, F or another H. Only the atoms whose positions are listed move: the top's ending groups, and usually the atoms that hold them. The others are held in place, and atoms that a translation of the slab relates share their constants.", "bands": "A band gathers nearby modes with one assignment, and gives their summed intensity and their mean wavenumber, weighted by the intensities of r²SCAN+rVV10's modes. Another method's modes, and those with every moving H replaced by D, are matched by overlap, and left out where that is poor. Modes under 300 cm⁻¹ aren't given, nor the slab's own, nor most that are dark because like groups move out of phase. A band's coupling is the kinetic energy that the held neighbours would have as free masses, as a share of its own. It's stated from 4%, where the band is less sure, and the band is left out from 8%, or from 30% for a ligand's own motion. Some that are given still lie among the slab's own phonons, and would mix with them.", "assignments": "Symmetric and antisymmetric compare a bridge's bonds to like atoms, and otherwise the like bonds of the atom that is named first.", "intensities": "An intensity is the usual double-harmonic one, per mole of cells, for only the named directions of the field. The normal one is from the slope of the whole cell's dipole, so it includes the slab's screening, and is that for a field in the vacuum. No in-plane one is given for a structure with spin, a gap under 0.5 eV or Born charges that failed our checks, where a band that looks weak may be strong for a field along the surface."}, "known_errors": ["Against 27 measured bands of groups on oxides and nitrides, mostly as powders or films, r²SCAN+rVV10's wavenumbers (with anharmonicity for stretches of H, and otherwise harmonic) are a median 1.5% off, or 27 cm⁻¹, with 11 too high. 25 are within 6%, and the worst is 9% off. Of 24 differences of 20 cm⁻¹ or more between like bands, 19 have the right sign, and their median error is 60%. 2 more measured bands couldn't be matched with a calculated one. 1 hadn't finished, and couldn't turn the verdict. That missed our marks, which were a median of 2.5%, nine in ten within 6%, four signs in five, and differences to 50%.", "Intensities weren't checked on surfaces. In 21 measured bands of 8 small gases, r²SCAN+rVV10's are a median 18% off, and lie between 0.7 and 1.6 times the measured ones, which are themselves unsure by 10 to 20%.", "On 10 structures, letting one more shell of atoms move moved the bands above 1200 cm⁻¹ by a median of under 0.1% (at most 0.9%), and moved or split the lower ones by a median 0.7% (at most 7.4%). The former's intensities of over 10 km/mol changed by a median of under 1% (at most 87%).", "On 10 structures, a cutoff of 800 eV with finer grids (or on a metal a finer k-mesh and semicore shells) moved the bands above 1200 cm⁻¹ by a median 0.4% (at most 0.9%), and moved or split the lower ones by a median 0.2% (at most 2.1%). The former's intensities of over 10 km/mol changed by a median 3% (at most 25%).", "Wavenumbers are unscaled, and are for this one structure at rest, with its periodic images moving in phase. Overtones, Fermi resonances, line widths, temperature, other conformers and sites, and coupling to groups that are held are all left out."], "on_this_surface": {"moving_atoms": "Zr₈F₈", "modes_given": "0 of 48", "strongest_left_out_for_their_coupling": ["antisymmetric Zr–F stretch of F on two Zr", "symmetric Zr–F stretch of F on two Zr", "Zr–F stretch of F on two Zr"], "positions_Å": "Zr85 6.83 2.79 13.84; Zr86 6.83 8.02 13.84; Zr87 1.70 2.79 13.84; Zr88 1.70 8.02 13.84; Zr89 3.77 10.72 14.08; Zr90 3.77 5.49 14.08; Zr91 8.90 5.49 14.08; Zr92 8.90 10.72 14.08; F93 5.44 4.25 14.60; F94 5.44 9.48 14.60; F95 10.56 4.25 14.60; F96 10.56 9.48 14.60; F101 7.90 4.03 15.23; F102 2.77 9.26 15.23; F103 2.77 4.03 15.23; F104 7.90 9.26 15.23"}, "notes": ["No band is left to give on this surface, since every mode is too low, dark, the slab's own, or too strongly coupled to the held atoms."], "run_times": ["r²SCAN+rVV10 relaxation in VASP, after a rough warm-up in PBEsol (104 atoms): 12,267 s on 32 vCPUs (AMD EPYC).", "r²SCAN+rVV10 force constants and dipole derivatives by finite differences in VASP, after a rough warm-up in PBEsol, 2 runs (104 atoms): 2,721 to 6,022 s each on 32 vCPUs (AMD EPYC, Intel Xeon).", "rev-vdW-DF2 relaxation in VASP, after a rough warm-up in PBEsol, 2 runs (104 atoms): 632 to 8,338 s each on 16 vCPUs (AMD EPYC).", "rev-vdW-DF2 force constants and dipole derivatives by finite differences in VASP, after a rough warm-up in PBEsol, 2 runs (104 atoms): 2,314 to 3,159 s each on 16 vCPUs (AMD EPYC).", "PBEsol relaxation in VASP, after a rough warm-up in PBEsol (104 atoms): 3,062 s on 16 vCPUs (AMD EPYC).", "PBEsol force constants and dipole derivatives by finite differences in VASP, after a rough warm-up in PBEsol, 2 runs (104 atoms): 1,906 to 2,532 s each on 16 vCPUs (AMD EPYC).", "PBEsol Born charges by perturbation theory in VASP, after a rough warm-up in PBEsol (104 atoms): 5,989 s on 16 vCPUs (AMD EPYC)."]}